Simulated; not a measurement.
{"formula": "SmRu3B2", "space_group": "P6/mmm", "property": "orbital make-up of the electronic states", "method": {"name": "r²SCAN, with Löwdin's projections of the states", "program": "our DFT code", "known_error": "In our tests on 61 crystals, our DFT code and VASP agreed within 0.05 eV on a centre and 1 point on a share nine times in ten, but another choice of orbitals often changes a share by 10 to 60% of itself, and typically moves a centre by 0.1 eV, or by 0.3 for an early metal's d and 0.7 for a metal's p."}, "notes": ["Our DFT code projects the states on free atoms' orbitals, made orthogonal by Löwdin's method, and our own script averages over energy, so counts and shares are approximate.", "A shell's centre is the mean energy of the middle 80% of its filled states, over all its element's atoms, and its marks are the means around their 10% and 90% points. Its count includes its share of the bonds, so a formally empty shell has one too.", "Energies are from the Fermi level, and states are counted down to −12 eV, or −17 for Sm 5d and B 2p. A shell may have gaps between its marks, so its centre is a mean and needn't be a level. Weight in a distant band can pull a mark far out, and the centre too.", "Densities of states are of both spins, and are converged to about 5%, except beside narrow peaks and in dips. Those at the Fermi level are averaged over about 0.1 eV, so beside a steep edge they take in its tail.", "The rest of the states lies in shells that aren't named, such as most elements' outer s, or in no orbital, as between the atoms. Most metals' empty p shells aren't projected on, so their neighbours' counts and shares take in part of that weight.", "The d shell of Sm is wide enough to take in part of the neighbours' states, so its weight in the filled states and at the Fermi level can be too high.", "The remaining notes are on the crystal's structure and ground state.", "Sm is calculated as trivalent, with its 4f electrons held in the core, so their moment and levels are left out. Its PAW file is pslibrary's, regenerated with an added f projector that was set by agreement with VASP."], "values": {"filled_shells": {"Sm 5d": {"electrons_per_atom": 2.1, "centre_eV": -2.41, "lower_mark_eV": -5.8, "upper_mark_eV": -0.7}, "Ru 4d": {"electrons_per_atom": 7.2, "centre_eV": -2.55, "lower_mark_eV": -5.6, "upper_mark_eV": -0.5}, "B 2p": {"electrons_per_atom": 2.3, "centre_eV": -3.78, "lower_mark_eV": -5.8, "upper_mark_eV": -1.2}}, "states_at_the_fermi_level_per_eV_per_atom": 0.6, "mean_states_per_eV_per_atom_in_ranges_from_the_fermi_level": {"−1.5 to 0 eV": 1.03, "−0.3 to 0 eV": 0.71, "0 to 0.3 eV": 0.61, "0 to 1.5 eV": 0.38}, "shares_at_the_fermi_level_percent": {"Ru 4d": 84, "B 2p": 7, "Sm 5d": 5, "the rest": 4}, "states_at_the_fermi_level_per_eV_per_atom_of_its_element": {"Sm 5d": 0.17, "Ru 4d": 1.0, "B 2p": 0.13}}, "structure": {"cell": {"a": 5.51, "c": 3.024}, "sites": [["Sm", "1a", 0, 0, 0], ["Ru", "3g", 0.5, 0, 0.5], ["B", "2c", "1/3", "2/3", 0]], "relaxed_in": "r²SCAN", "starting_structure": "a measured one from the Crystallography Open Database"}, "ground_state": {"method": "r²SCAN", "program": "our DFT code", "energy_above_hull_meV_per_atom": 22, "magnetic_order_without_4f_moments": "none"}, "notes_on_the_results": {"notes": ["Within 1.5 eV of the Fermi level the density of states, per eV and atom and averaged over about 0.1 eV, is highest (1.39) at −0.85 eV. It stays above half of that from −1.83 to −0.12 eV, which reaches beyond those 1.5 eV. Within 1.5 eV of the Fermi level it is lowest (0.24) at +1.05 eV."]}, "run_times": {"this_property": ["Our DFT code, r²SCAN single point with density of states (6 atoms, 768 k-points, 4,312-point k-mesh for the density of states): 24 s on 4 vCPUs (AMD EPYC)."]}}